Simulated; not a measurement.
{"material": "amorphous Al₆₉Li₃₁ oxide", "family": "silicate glasses and oxynitrides", "design": {"base": "Al", "second": "Li", "second_percent": 31, "third": null, "third_percent": 0, "fourth": null, "fourth_percent": 0, "nitrogen": 0}, "nominal_atomic_percent": {"Al": 31.51, "Li": 14.16, "O": 54.34}, "method": "One cell of this glass, which learned potentials quenched from the melt and DFT then relaxed. One cell's values scatter about the glass's. Springs kept the hot anions from pairing. So fast a quench leaves more disorder than a real glass has, and the composition may really crystallise or unmix. VASP then calculated the cells in r²SCAN+rVV10 at one k-point, without spin. A cell counts as relaxed if no force is over 0.15 eV/Å. A learned potential proposes how the ions follow a strain or a field, and directions in which it slides are pinned. That can leave one cell's modulus a fifth too high. The moduli are Voigt's averages, an upper bound. Neighbours are counted within 1.32 times the cation's usual distance to its three nearest anions, and their means are over the cations. The mean bond length averages each kind of bond's median. The formation energy is from the elements' crystals and molecules, whose runs had their own cutoff and k-meshes, with no correction. The electrons' responses are plain r²SCAN's. The spectrum is of independent electrons on a finer mesh, with the empty bands raised by HSE06's shift. Tauc's line is fitted where α is 30,000 to 200,000 per cm, and no gap is given where it ends well below the cells' lowest transitions. The index is at 633 nm, from ε∞ in a finite field, with that spectrum's dispersion.", "check_against_measurements": {"summary": "Against measurements on dense films and bulk glasses of oxides and oxynitrides, this method's mean error, and its root-mean-square error in a change, were: density 1% low and 5% (45 cases); Young's modulus 18% low and 21% (29 cases); index 1% high and 3% (34 cases); dielectric constant κ 3% low and 37% (76 cases); Tauc gap 13% low and 23% (31 cases, and 1 with no value). Over amorphous materials of all sorts, they were 1% high and 2% for 50 bond lengths, and 1% high and 13% for 53 coordination numbers. No formation energy or thermal conductivity was compared.", "properties": {"density": {"bar": "met", "least_change_taken_as_resolved": "12%"}, "Young's modulus": {"bar": "missed, with an error in a change of 21% (23% among films), against a bar of 11% and 64% for predicting no change", "least_change_taken_as_resolved": "26%"}, "refractive index": {"bar": "missed, with an error in a change of 4.1% among films, against a bar of 3.5% and 19% for predicting no change", "least_change_taken_as_resolved": "7%"}, "dielectric constant κ": {"bar": "missed, with an error in a change of 37% (45% among films), against a bar of 15% and 90% for predicting no change", "least_change_taken_as_resolved": "57%"}, "Tauc gap": {"bar": "missed, with an error in a change of 23%, against a bar of 9% and 39% for predicting no change", "least_change_taken_as_resolved": "26%"}, "mean bond length": {"bar": "missed, with an error in a change of 2.7% among films, against a bar of 2% and 22% for predicting no change", "least_change_taken_as_resolved": "4%"}, "mean coordination number": {"bar": "missed, with an error in a change of 13% (15% among films), against a bar of 10% and 69% for predicting no change", "least_change_taken_as_resolved": "17%"}}}, "atoms_in_the_cell": {"Al": 32, "Li": 14, "O": 55}, "density_g_per_cm3": 2.837, "youngs_modulus_gpa": 136.801, "mean_coordination": 4.239, "mean_bond_length_angstrom": 1.833, "formation_energy_ev_per_atom": -3.035, "bulk_modulus_gpa": 88.687, "shear_modulus_gpa": 55.032, "failures": [], "structure_from_the_learned_potential": {"cubic_cell_side_angstrom": 10.273, "positions_angstrom": {"Al": [[7.223, 6.346, 9.194], [7.514, 2.745, 4.867], [4.692, 0.935, 0.13], [4.842, 4.097, 9.442], [9.958, 0.771, 4.095], [5.637, 1.45, 2.912], [3.764, 4.124, 3.748], [9.045, 5.171, 3.618], [8.08, 10.043, 1.721], [3.285, 8.3, 2.782], [1.885, 4.523, 9.599], [1.68, 9.003, 5.369], [2.211, 7.33, 8.164], [0.743, 2.855, 7.353], [0.378, 10.057, 7.755], [7.181, 2.138, 0.129], [1.515, 6.351, 3.682], [9.141, 4.721, 1.004], [5.076, 8.166, 10.147], [2.583, 1.231, 2.615], [6.389, 8.793, 4.047], [8.138, 4.35, 6.834], [0.871, 6.888, 0.829], [4.987, 3.299, 6.508], [7.351, 7.37, 6.681], [4.541, 0.18, 5.553], [1.748, 1.452, 9.945], [7.605, 9.64, 8.934], [2.394, 1.79, 5.425], [4.651, 7.548, 7.057], [8.127, 7.403, 1.242], [2.922, 4.902, 6.769]], "Li": [[9.212, 8.018, 4.245], [0.543, 9.196, 2.531], [0.792, 3.599, 4.329], [6.398, 4.515, 2.583], [9.209, 2.168, 9.037], [4.088, 9.89, 8.286], [5.516, 6.94, 2.2], [3.63, 5.92, 1.431], [4.923, 6.241, 4.676], [8.485, 9.975, 5.954], [1.386, 3.916, 1.997], [9.946, 2.191, 1.717], [10.162, 9.067, 10.173], [9.95, 6.179, 8.577]], "O": [[1.838, 3.521, 6.136], [8.976, 9.51, 7.685], [10.14, 6.347, 4.238], [1.137, 1.756, 4.043], [3.267, 0.826, 9.452], [1.375, 2.945, 9.014], [3.442, 4.655, 0.08], [1.003, 1.196, 6.789], [4.204, 1.759, 6.262], [8.539, 3.192, 0.392], [4.198, 4.475, 5.43], [2.321, 7.731, 4.368], [6.738, 3.224, 6.456], [4.305, 1.059, 1.834], [5.769, 0.229, 4.239], [1.098, 7.605, 9.542], [3.976, 7.754, 8.746], [8.289, 9.101, 0.238], [4.07, 3.975, 7.857], [9.826, 3.969, 2.601], [0.082, 9.454, 4.749], [5.614, 9.817, 9.75], [7.447, 8.633, 2.615], [9.881, 7.748, 1.67], [0.678, 5.091, 0.523], [4.896, 9.233, 6.682], [4.753, 5.218, 2.82], [2.299, 9.762, 2.548], [5.857, 6.581, 6.292], [2.106, 4.711, 3.611], [1.489, 8.732, 7.154], [8.002, 5.726, 2.277], [6.358, 2.897, 3.583], [2.08, 6.885, 2.083], [8.554, 1.375, 4.927], [4.157, 7.943, 1.286], [1.655, 2.07, 1.322], [1.682, 5.483, 8.125], [6.921, 1.099, 1.621], [9.533, 0.436, 2.405], [9.403, 3.414, 7.549], [4.885, 7.982, 3.767], [5.48, 2.55, 10.113], [2.844, 0.032, 5.15], [6.45, 7.122, 0.415], [7.698, 1.122, 9.122], [7.61, 8.392, 5.281], [6.306, 4.908, 9.061], [3.518, 2.345, 3.786], [8.725, 6.14, 10.139], [8.282, 6.012, 7.413], [6.928, 7.981, 8.317], [3.154, 6.68, 6.657], [8.418, 4.306, 5.01], [0.468, 0.405, 9.405]]}}, "structure_relaxed_by_dft": {"cubic_cell_side_angstrom": 10.251, "positions_angstrom": {"Al": [[7.212, 6.327, 9.172], [7.491, 2.741, 4.863], [4.677, 0.924, 0.127], [4.83, 4.085, 9.425], [9.945, 0.776, 4.079], [5.606, 1.452, 2.91], [3.772, 4.106, 3.737], [9.018, 5.163, 3.623], [8.053, 10.029, 1.714], [3.275, 8.282, 2.776], [1.875, 4.511, 9.573], [1.677, 8.976, 5.353], [2.21, 7.316, 8.139], [0.733, 2.84, 7.33], [0.361, 10.022, 7.733], [7.157, 2.144, 0.124], [1.514, 6.33, 3.674], [9.121, 4.716, 1.004], [5.069, 8.142, 10.123], [2.573, 1.228, 2.609], [6.373, 8.778, 4.041], [8.107, 4.347, 6.835], [0.873, 6.876, 0.828], [4.976, 3.29, 6.503], [7.357, 7.37, 6.671], [4.539, 0.176, 5.549], [1.737, 1.445, 9.919], [7.568, 9.619, 8.917], [2.398, 1.781, 5.414], [4.662, 7.522, 7.045], [8.107, 7.39, 1.238], [2.913, 4.891, 6.748]], "Li": [[9.188, 8.004, 4.203], [0.538, 9.17, 2.532], [0.784, 3.59, 4.321], [6.395, 4.507, 2.568], [9.194, 2.157, 9.022], [4.08, 9.859, 8.266], [5.517, 6.925, 2.2], [3.63, 5.918, 1.424], [4.897, 6.231, 4.67], [8.464, 9.963, 5.927], [1.4, 3.902, 1.993], [9.912, 2.201, 1.708], [10.143, 9.053, 10.175], [9.941, 6.184, 8.546]], "O": [[1.835, 3.505, 6.122], [8.937, 9.471, 7.661], [10.12, 6.335, 4.238], [1.153, 1.748, 4.024], [3.253, 0.813, 9.424], [1.369, 2.935, 8.988], [3.43, 4.652, 0.078], [0.991, 1.182, 6.769], [4.188, 1.754, 6.253], [8.524, 3.187, 0.391], [4.191, 4.46, 5.42], [2.319, 7.711, 4.355], [6.721, 3.207, 6.455], [4.288, 1.044, 1.825], [5.761, 0.233, 4.235], [1.107, 7.597, 9.522], [3.97, 7.731, 8.728], [8.261, 9.078, 0.238], [4.051, 3.964, 7.846], [9.806, 3.97, 2.602], [0.082, 9.438, 4.736], [5.603, 9.793, 9.721], [7.427, 8.616, 2.609], [9.858, 7.727, 1.673], [0.676, 5.081, 0.52], [4.919, 9.208, 6.674], [4.75, 5.216, 2.815], [2.288, 9.741, 2.541], [5.87, 6.555, 6.276], [2.113, 4.695, 3.609], [1.478, 8.705, 7.134], [7.98, 5.724, 2.279], [6.332, 2.898, 3.581], [2.08, 6.866, 2.076], [8.543, 1.381, 4.913], [4.155, 7.936, 1.286], [1.652, 2.072, 1.314], [1.675, 5.475, 8.1], [6.895, 1.106, 1.614], [9.512, 0.437, 2.392], [9.376, 3.404, 7.532], [4.868, 7.973, 3.761], [5.453, 2.544, 10.1], [2.844, 0.022, 5.149], [6.437, 7.097, 0.416], [7.664, 1.123, 9.093], [7.599, 8.376, 5.261], [6.304, 4.881, 9.03], [3.529, 2.331, 3.772], [8.711, 6.131, 10.122], [8.282, 6.011, 7.407], [6.904, 7.957, 8.307], [3.162, 6.663, 6.643], [8.385, 4.305, 5.012], [0.446, 0.411, 9.378]]}}, "run_times": ["melt and quench on the learned potential PET-MAD-S 1.6 (with VASP's single points, to correct its pressure), 6 runs (100 to 101 atoms): 3,190 to 6,547 s each on 4 vCPUs (AMD EPYC, Intel Xeon).", "r²SCAN+rVV10 relaxation in VASP, 6 runs (100 to 101 atoms): 152 to 332 s each on 16 vCPUs (AMD EPYC, Intel Xeon).", "r²SCAN response to a field in VASP, 4 runs (100 to 101 atoms): 584 to 834 s each on 16 vCPUs (AMD EPYC, Intel Xeon).", "r²SCAN+rVV10 force constants in VASP, 4 runs (100 to 101 atoms): 343 to 790 s each on 16 vCPUs (AMD EPYC, Intel Xeon).", "r²SCAN+rVV10 elastic constants in VASP, 6 runs (100 to 101 atoms): 437 to 972 s each on 16 vCPUs (AMD EPYC, Intel Xeon).", "HSE06 levels in VASP, 4 runs (100 to 101 atoms): 89 to 107 s each on 16 vCPUs (AMD EPYC, Intel Xeon).", "r²SCAN optical spectrum in VASP, 4 runs (100 to 101 atoms): 271 to 508 s each on 16 vCPUs (AMD EPYC, Intel Xeon)."]}